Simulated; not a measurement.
{"formula": "SrNi2Sn2", "space_group": "Fddd", "property": "Bader charges", "method": {"name": "r²SCAN, with Bader's analysis of the density", "program": "our DFT code", "known_error": "In our tests on over 100 crystals, our DFT code's and VASP's mean charges of an element differed by 0.01 e in the median, and by about 0.3 e at most, in perchlorates, where our DFT code's match a calculation with all the electrons."}, "notes": ["A Bader charge is not an oxidation state: in a salt it's usually smaller, and in an alloy it also counts how the atoms share the space.", "Our own script averages the atoms' charges, and gives any maximum of the density on a bond between two like atoms of a non-metal or metalloid to those atoms.", "Electrons between the atoms, as in an electride, count as an atom's unless the density has a maximum there.", "The values leave out spin–orbit coupling."], "caution": "The crystal's structure or ground state is in some doubt; see the notes after the results.", "structure": {"origin_choice": 2, "cell": {"a": 5.927, "b": 11.227, "c": 13.056}, "sites": [["Sr", "8a", 0.125, 0.125, 0.125], ["Ni", "16g", 0.125, 0.125, 0.5246], ["Sn", "16f", 0.125, 0.4342, 0.125]], "relaxed_in": "r²SCAN", "starting_structure": "a calculated one from the Alexandria database"}, "values": {"mean_charges_e": {"Sr": 1.4, "Ni": -0.51, "Sn": -0.19}, "mean_basin_volumes_Å3": {"Sr": 19.7, "Ni": 17.5, "Sn": 27.0}}, "ground_state": {"method": "r²SCAN", "program": "our DFT code", "energy_above_hull_meV_per_atom": 37, "magnetic_order": "none"}, "notes_on_the_results": {"notes": ["The remaining notes are on the crystal's structure and ground state.", "Another structure of this formula, one from OQMD in space group P4/nmm, lies 14 meV per atom below the crystal."]}, "run_times": {"this_property": ["Our DFT code, r²SCAN single point with Bader charges (10 atoms, 480 k-points): 53 s on 4 vCPUs (Intel Xeon)."]}}